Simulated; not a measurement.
{"formula": "YCo5P2", "space_group": "Immm", "property": "magnetocrystalline anisotropy and orbital moments", "method": {"name": "r²SCAN with spin–orbit coupling, in the projected form, by second variation, summed by tetrahedra, without the spins' canting", "program": "dft", "known_error": "On 20 ferromagnetic metals in our tests, given their measured structures and orders, it had the measured easy direction for 16 and the anisotropy constant within a factor of two for 10, but another order can reverse its sign. r²SCAN has no unique form for spins that can tilt. On 60 random magnets with small cells, in the DFT code but with smearing, older PAW data and coarser k-meshes, the spin–orbit part in its multicollinear form, which we trust less, differed from the projected form's by a median of 21%, and had the other sign for 6."}, "notes": ["The anisotropy is for 0 K, and includes the dipolar energy. We haven't tested the orbital moments against measurements.", "The remaining notes are on the crystal's structure and ground state.", "r²SCAN puts the magnetic metals Cr, Fe and Co too low in energy beside many of their compounds, so one that has been made can seem unstable, most of all where that element is among its competing phases.", "r²SCAN can give a metal moments that are too large, or that the real one lacks, and can choose the wrong order."], "structure": {"cell": {"a": 3.626, "b": 6.342, "c": 8.689}, "sites": [["Y", "2a", 0, 0, 0], ["Co", "2d", 0.5, 0, 0.5], ["Co", "8l", 0, 0.1888, 0.3521], ["P", "4j", 0.5, 0, 0.2553]], "relaxed_in": "r²SCAN", "starting_structure": "a calculated one from the Alexandria database"}, "values": {"anisotropy_constant_MJ_per_m3": 0.48, "anisotropy_energy_meV_per_magnetic_atom": 0.075, "easy_axis": "[0.55 1 0]", "hard_axis": "c", "direction_is_clear_of_the_k_point_error": true, "orbital_moments_μB": {"spins along [0.55 1 0]": {"Y": -0.001, "Co2": 0.056}, "spins along [1 −0.18 0]": {"Y": -0.005, "Co2": 0.045}}}, "ground_state": {"method": "r²SCAN", "program": "dft", "energy_above_hull_meV_per_atom": 134, "magnetic_order": "antiferromagnetic"}, "notes_on_the_results": {"notes": ["In the calculated order, spins are parallel out to 2.57 Å, and opposed in half of the Co2–Co2 pairs at 2.65 Å and in none at 3.51 Å. An element's sites are numbered as they come in the structure. The real crystal's pattern can be another.", "Spin–orbit coupling is added to the collinear state by second variation. In r²SCAN the spin moments within atomic spheres are Co2 ±1.04 μB.", "The easiest direction is [0.55 1 0]. Spins along [1 −0.18 0] cost 0.075 meV per magnetic atom more, and along c, the hardest, 0.096. The barrier between the first two is K = 0.48 MJ/m³, to within about 0.02 from the k-points and how they are summed. The order has less symmetry than the crystal, and this is for the domain whose spins are reversed by the shortest step along [1 −1 1] and kept by that along [111].", "In meV per magnetic atom, the energy along [1 −0.18 0] less that along [0.55 1 0] is made of +0.066 from spin–orbit coupling in second variation with smearing, −0.002 from removing the smearing and +0.011 from the dipolar fields between the atoms (without a sample's shape). Half the change in each element's spin–orbit energy is Y +0.001, Co +0.067, P −0.003. That splits what two elements cause together equally between them, and would add up to the first part if second order were exact.", "Orbital moments are means over a site's atoms, projected on orthogonalised (Löwdin) atomic orbitals, in second variation, and positive where parallel to the atom's spin.", "The dipolar part is summed over the spin density of the run without spin–orbit coupling. It leaves out each atom's field on itself, taking an atom to be all the points that lie nearest to it. With touching spheres as the atoms, it would be +0.010 meV per magnetic atom, in place of +0.011.", "In its projected form, r²SCAN sees the spin density only along the direction that is being tested, so a tilt of the spins away from that direction has no exchange field. Symmetry lets the spins cant when they lie along some of these directions. The projected form leaves out the energy of that canting, which can exceed the whole anisotropy, and reverse its sign.", "The finest k-mesh has 1,440 points. The directions' energies are summed on it by tetrahedra, which have no smearing but converge more slowly with the k-mesh. The density, the spin and orbital moments and the elements' shares have a Gaussian smearing of 0.1 eV. The PAW data and the cutoff, of 561 eV, are the defaults of the DFT code."]}, "run_times": {"this_property": ["r²SCAN single point (16 atoms, 180 k-points, spin-polarised): 39 s on 8 vCPUs (Intel Xeon).", "NumPy and SciPy, dipolar sum over the spin density: 8 s on 8 vCPUs (Intel Xeon).", "r²SCAN single point with force-theorem magnetic anisotropy, continued from the converged state (16 atoms, 180 k-points, 1,440-point k-mesh for the non-self-consistent bands, spin-polarised): 8.0 min on 8 vCPUs (Intel Xeon).", "Together these used 70 vCPU-minutes."]}}